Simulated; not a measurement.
{"formula": "Cr2CoRh", "space_group": "Pmmm", "property": "Bader charges", "method": {"name": "r²SCAN, with Bader's analysis of the density", "program": "our DFT code", "known_error": "In our tests on over 100 crystals, our DFT code's and VASP's mean charges of an element differed by 0.01 e in the median, and by about 0.3 e at most, in perchlorates, where our DFT code's match a calculation with all the electrons."}, "notes": ["A Bader charge is not an oxidation state: in a salt it's usually smaller, and in an alloy it also counts how the atoms share the space.", "Our own script averages the atoms' charges, and gives any maximum of the density on a bond between two like atoms of a non-metal or metalloid to those atoms.", "Electrons between the atoms, as in an electride, count as an atom's unless the density has a maximum there.", "The remaining notes are on the crystal's structure and ground state.", "r²SCAN puts the magnetic metals Cr, Fe and Co too low in energy beside many of their compounds, so one that has been made can seem unstable, most of all where that element is among its competing phases.", "r²SCAN can give a metal moments that are too large, or that the real one lacks, and can choose the wrong order.", "r²SCAN's large moments on Cr made several metals' volumes over 5% too large in our tests."], "caution": "The crystal's structure or ground state is in some doubt; see the notes after the results.", "values": {"mean_charges_e": {"Cr": 0.67, "Co": -0.39, "Rh": -0.94}, "mean_basin_volumes_Å3": {"Cr": 10.8, "Co": 13.1, "Rh": 17.1}}, "structure": {"cell": {"a": 2.718, "b": 3.544, "c": 5.371}, "sites": [["Cr", "2q", 0, 0, 0.2393], ["Co", "1f", 0.5, 0.5, 0], ["Rh", "1h", 0.5, 0.5, 0.5]], "relaxed_in": "r²SCAN", "starting_structure": "a calculated one from the Alexandria database"}, "ground_state": {"method": "r²SCAN", "program": "our DFT code", "energy_above_hull_meV_per_atom": 122, "magnetic_order": "antiferromagnetic"}, "notes_on_the_results": {"notes": ["The remaining notes are on the crystal's structure and ground state.", "In its magnetic order, a distortion strains the crystal by up to 1.3% and shifts atoms by up to 0.03 Å, which is averaged out in the structure that is given."]}, "run_times": {"this_property": ["Our DFT code, r²SCAN single point with Bader charges (8 atoms, 840 k-points, spin-polarised): 48 s on 16 vCPUs (AMD EPYC)."]}}